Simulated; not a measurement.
{"formula": "SrMg2I6", "space_group": "C2/m", "property": "band gap", "method": {"name": "HSE06, without phonons or spin–orbit coupling, but for the values that name the coupling", "program": "dft"}, "notes": ["The change that spin–orbit coupling makes to the gap is from HSE06 made self-consistent with it."], "structure": {"cell": {"a": 18.396, "b": 4.317, "c": 8.849, "beta": 101.6}, "sites": [["Sr", "2a", 0, 0, 0], ["Mg", "4i", 0.3294, 0, 0.6575], ["I", "4i", 0.1794, 0, 0.1167], ["I", "4i", 0.168, 0, 0.5711], ["I", "4i", 0.4924, 0, 0.7264]], "relaxed_in": "r²SCAN+rVV10", "starting_structure": "a calculated one from the Alexandria database"}, "values": {"band_gap_eV": 4.32, "gap_type": "direct", "valence_top_at": "Γ", "conduction_bottom_at": "Γ", "least_direct_gap_eV": 4.32, "band_gap_with_spin_orbit_eV": 3.97, "least_direct_gap_with_spin_orbit_eV": 3.97}, "ground_state": {"method": "r²SCAN+rVV10", "program": "dft", "energy_above_hull_meV_per_atom": 31, "band_gap_eV": 3.89, "band_gap_with_spin_orbit_eV": 3.58, "magnetic_order": "none"}, "notes_on_the_results": {"on_the_method": {"known_error": "In our tests on ten ionic halides to which it gave 4 to 6 eV, HSE06 was 1.1 to 2.6 eV narrower than the measured band gap."}}, "run_times": {"this_property": ["HSE06 single point with band energies (9 atoms, 25 k-points, bands at 6 k-points): 16 s on 16 vCPUs (Intel Xeon).", "HSE06 single point (9 atoms, 15 k-points): 16 s on 16 vCPUs (Intel Xeon).", "HSE06+SOC single point (9 atoms, 15 k-points): 42 s on 16 vCPUs (Intel Xeon).", "Together these used 20 vCPU-minutes."]}}